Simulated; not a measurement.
{"formula": "PdSO3", "space_group": "P2_1/m", "property": "spin–orbit splittings at the band edges", "method": {"name": "r²SCAN with spin–orbit coupling", "program": "dft", "known_error": "In our tests on 11 semiconductors with no atom heavier than tellurium, r²SCAN's split-off energies were typically 5% under the measured ones (in Carrier and Wei, arXiv:cond-mat/0403409), while its gaps are usually too narrow, and its spin splittings have had only one test against measurement (Sakano et al., arXiv:1205.3005)."}, "notes": ["The bands, and so the gap, were made self-consistent with spin–orbit coupling, with no atom moved.", "The crystal has an inversion, which with time reversal keeps every level twofold, so no band's spins are split.", "Coordinates of k are in the reciprocal axes of the conventional cell."], "caution": "The crystal's structure or ground state is in some doubt; see the notes after the results.", "structure": {"cell": {"a": 5, "b": 6.343, "c": 5.042, "beta": 119.34}, "sites": [["Pd", "2e", 0.157, 0.25, 0.3517], ["S", "2e", 1.0114, 0.25, 0.6906], ["O", "2e", 0.2816, 0.25, 1.001], ["O", "4f", 0.1983, 0.5679, 0.3555]], "relaxed_in": "r²SCAN+rVV10", "starting_structure": "a calculated one from the Alexandria database"}, "values": {"r²SCAN_gap_without_the_coupling_eV": 1.07, "r²SCAN_gap_with_the_coupling_eV": 1.07, "valence_top_at": "near k = (0.5, 0.46, −0.5)", "conduction_bottom_at": "zone-boundary point k = (0, 0, 0.5)", "valence_spin_splitting_meV": 0, "valence_spin_splitting_coefficient_α_eV_Å": 0, "conduction_spin_splitting_meV": 0, "conduction_spin_splitting_coefficient_α_eV_Å": 0}, "ground_state": {"method": "r²SCAN+rVV10", "program": "dft", "energy_above_hull_meV_per_atom": 53, "magnetic_order": "none"}, "notes_on_the_results": {"notes": ["Without the coupling, neither edge is a threefold level that lies clear of the other bands, so no split-off energy is given.", "The remaining notes are on the crystal's structure and ground state.", "Learned potentials relaxed some other structures of this formula and put them higher, and DFT didn't calculate them, so one may still be lower.", "In our tests on compounds of Rh, Ir, Pd, Pt or Au with oxygen or a halogen, so narrow a gap in r²SCAN+rVV10 was typically 45 to 65% narrower than HSE06's, which may itself be too wide."]}, "run_times": {"this_property": ["r²SCAN single point, 2 runs (10 atoms): 9 s (60 k-points) and 13 s (288 k-points) on 4 vCPUs (AMD EPYC).", "r²SCAN single point with band energies, 3 runs (10 atoms, 60 k-points): from 7 s (bands at 10 k-points) to 13 s (bands at 121 k-points) on 4 vCPUs (AMD EPYC), summing to 30 s.", "r²SCAN+SOC single point with band energies (10 atoms, 60 k-points, with a search for the band edges over many further k-points): 13 s on 16 vCPUs (AMD EPYC).", "Together these used 6.9 vCPU-minutes."]}}